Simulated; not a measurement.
{"formula": "SrAu2Sn", "space_group": "Pnma", "property": "orbital make-up of the electronic states", "method": {"name": "r²SCAN, with Löwdin's projections of the states", "program": "our DFT code", "known_error": "In our tests on 61 crystals, our DFT code and VASP agreed within 0.05 eV on a centre and 1 point on a share nine times in ten, but another choice of orbitals often changes a share by 10 to 60% of itself, and typically moves a centre by 0.1 eV, or by 0.3 for an early metal's d and 0.7 for a metal's p."}, "notes": ["Our DFT code projects the states on free atoms' orbitals, made orthogonal by Löwdin's method, and our own script averages over energy, so counts and shares are approximate.", "A shell's centre is the mean energy of the middle 80% of its filled states, over all its element's atoms, and its marks are the means around their 10% and 90% points. Its count includes its share of the bonds, so a formally empty shell has one too.", "Energies are from the Fermi level, and states are counted down to −12 eV, or −17 for Sn 5s and Sn 5p. A shell may have gaps between its marks, so its centre is a mean and needn't be a level. Weight in a distant band can pull a mark far out, and the centre too.", "Densities of states are of both spins, and are converged to about 5%, except beside narrow peaks and in dips. Those at the Fermi level are averaged over about 0.1 eV, so beside a steep edge they take in its tail.", "The rest of the states lies in shells that aren't named, such as most elements' outer s, or in no orbital, as between the atoms. Most metals' empty p shells aren't projected on, so their neighbours' counts and shares take in part of that weight.", "The empty d shell of Sr is projected on for the shares, and not for the counts.", "The d shell of Sr is wide enough to take in part of the neighbours' states, so its weight at the Fermi level can be too high.", "These states are calculated without spin–orbit coupling, which would split Au 5d and Sn 5p."], "structure": {"cell": {"a": 8.398, "b": 7.146, "c": 6.672}, "sites": [["Sr", "4c", 0.0205, 0.25, 0.1637], ["Au", "8d", 0.2023, 0.0532, 0.5642], ["Sn", "4c", 0.3896, 0.25, 0.8464]], "relaxed_in": "r²SCAN", "starting_structure": "a calculated one from the Alexandria database"}, "values": {"filled_shells": {"Au 5d": {"electrons_per_atom": 9.7, "centre_eV": -4.76, "lower_mark_eV": -5.8, "upper_mark_eV": -3.7}, "Sn 5s": {"electrons_per_atom": 1.7, "centre_eV": -7.56, "lower_mark_eV": -9.4, "upper_mark_eV": -2.1}, "Sn 5p": {"electrons_per_atom": 3.3, "centre_eV": -3.04, "lower_mark_eV": -6.2, "upper_mark_eV": -0.5}}, "states_at_the_fermi_level_per_eV_per_atom": 0.34, "mean_states_per_eV_per_atom_in_ranges_from_the_fermi_level": {"−1.5 to 0 eV": 0.34, "−0.3 to 0 eV": 0.37, "0 to 0.3 eV": 0.27, "0 to 1.5 eV": 0.39}, "shares_at_the_fermi_level_percent": {"Sn 5p": 34, "Sr 4d": 23, "Au 5d": 9, "Sn 5s": 4, "the rest": 30}, "states_at_the_fermi_level_per_eV_per_atom_of_its_element": {"Sr 4d": 0.32, "Au 5d": 0.06, "Sn 5s": 0.052, "Sn 5p": 0.47}}, "ground_state": {"method": "r²SCAN", "program": "our DFT code", "energy_above_hull_meV_per_atom": 30, "magnetic_order": "none"}, "notes_on_the_results": {"notes": ["Within 1.5 eV of the Fermi level the density of states, per eV and atom and averaged over about 0.1 eV, is highest (0.49) at the upper end of that range. Within 1.5 eV of the Fermi level it is lowest (0.25) at +0.20 eV."]}, "run_times": {"this_property": ["Our DFT code, r²SCAN single point with density of states, 2 runs (16 atoms, 150 k-points, 720-point k-mesh for the density of states): 51 to 61 s each on 16 vCPUs (AMD EPYC).", "Of these, the runs added for the analysis of the shells (methods run: r²SCAN) used 14 vCPU-minutes.", "Of these, the runs added for the analysis of the Fermi level (methods run: r²SCAN) used 16 vCPU-minutes.", "A calculation may also rest on runs that weren't added for it."]}}